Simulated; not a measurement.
{"formula": "Ba4Au3", "space_group": "R-3m", "property": "Mössbauer parameters", "of": {"nucleus": "197Au"}, "method": {"name": "r²SCAN", "program": "dft", "known_error": "Those of linear gold(I) were 11 to 38% too small, and those of square-planar gold(III) up to 1.9 mm/s off, most of all where the measured one is near zero."}, "notes": ["Spin–orbit coupling is left out, which can move the gradients at and beside Au. In our tests it moved some heavy elements' by next to nothing, and Bi's in Bi₂Se₃ by over half.", "The line was fitted to shifts from −1.47 to +2.45 mm/s, so one outside that range may be further off."], "structure": {"cell": {"a": 5.624, "c": 27.855}, "sites": [["Ba", "6c", 0, 0, 0.1223], ["Ba", "6c", 0, 0, 0.3725], ["Au", "3a", 0, 0, 0], ["Au", "6c", 0, 0, 0.2456]], "relaxed_in": "r²SCAN", "starting_structure": "a calculated one from the Alexandria database"}, "values": {"sites": {"Au1": {"isomer_shift_mm_per_s": null, "quadrupole_splitting_mm_per_s": 0.26, "Vzz_1e21_V_per_m2": 2.41, "asymmetry": 0, "Vzz_axis": "along c (towards a neighbouring Ba)"}, "Au2": {"isomer_shift_mm_per_s": null, "quadrupole_splitting_mm_per_s": -0.66, "Vzz_1e21_V_per_m2": -6.27, "asymmetry": 0, "Vzz_axis": "along c (towards a neighbouring Ba)"}}}, "ground_state": {"method": "r²SCAN", "program": "dft", "energy_above_hull_meV_per_atom": 20, "magnetic_order": "none"}, "notes_on_the_results": {"notes": ["The parameters are for atoms at rest. Velocities are for the γ ray of 77.3 keV. The splitting has the sign of eQVzz, for the ground level's tabulated quadrupole moment Q of +547 mb (Stone, IAEA, INDC(NDS)-0833, 2021). A site's number counts its element's sites in the structure's order.", "At Au1 the isomer shift comes out as +7.48 mm/s.", "At Au2 the isomer shift comes out as +7.31 mm/s.", "By Löwdin's projections in the DFT code, Au1's d orbitals hold 9.70 electrons, and dxy + dx²−y² − (dxz + dyz)/2 − dz² is 0.00, with z along the axis of Vzz; Au2's d orbitals hold 9.71 electrons, and dxy + dx²−y² − (dxz + dyz)/2 − dz² is 0.00, with z along the axis of Vzz. These counts move charge from anions to cations, so they compare only between sites with like neighbours, and to about 0.03 electron. A positive imbalance makes Vzz more positive, but uneven p orbitals, which aren't counted, often outweigh it.", "The isomer shift is against a source in Pt, from the density at the nucleus by a straight line that is fitted to the measured shifts of 12 sites. It misses those by nearly a fifth of their range, so the shift isn't given as a value."]}, "run_times": {"this_property": ["r²SCAN single point with electric field gradients (7 atoms, 1,728 k-points): 81 s on 4 vCPUs (Intel Xeon).", "r²SCAN single point with electric field gradients on a coarser k-mesh as a check (7 atoms, 864 k-points): 42 s on 4 vCPUs (Intel Xeon).", "r²SCAN single point (7 atoms, 392 k-points): 25 s on 4 vCPUs (AMD EPYC).", "Together these used 9.9 vCPU-minutes."]}}